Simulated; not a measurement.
{"formula": "Bi2NiTiO6", "space_group": "P2_1/c", "property": "altermagnetism and spin splitting", "method": {"name": "r²SCAN+U (U = 2.4 eV on Ni and 1.4 eV on Ti)", "program": "dft", "known_error": "Its classing of a given order agreed with a second analysis for all 137 antiferromagnets in our tests, so it is as sure as the calculated order and structure."}, "notes": ["The values leave out spin–orbit coupling.", "The remaining notes are on the crystal's structure and ground state.", "In our tests on oxides of divalent Mn or Ni, the gap in r²SCAN with a U was mostly too narrow, by up to 1.8 eV.", "With spin–orbit coupling a gap in r²SCAN+U is usually too narrow, so it needn't be nearer the real one than the gap without.", "r²SCAN+U can choose the wrong magnetic order, or give one to a crystal that really has none."], "caution": "The crystal's structure or ground state is in some doubt; see the notes after the results.", "structure": {"cell": {"a": 5.427, "b": 5.673, "c": 9.455, "beta": 124.51}, "sites": [["Bi", "4e", 0.2405, 0.0498, 0.7491], ["Ni", "2a", 0, 0, 0], ["Ti", "2d", 0.5, 0, 0.5], ["O", "4e", 0.1563, 0.1886, 0.4551], ["O", "4e", 0.2675, 0.7074, 0.4515], ["O", "4e", 0.3542, 0.0294, 0.2558]], "relaxed_in": "r²SCAN+U (U = 2.4 eV on Ni and 1.4 eV on Ti)", "starting_structure": "a calculated one from the Alexandria database"}, "values": {"is_altermagnet": false, "largest_spin_moment_within_a_sphere_μB": 1.7, "best_other_order_less_best_altermagnet_meV_per_magnetic_atom": -4.0}, "ground_state": {"method": "r²SCAN+U", "program": "dft", "energy_above_hull_meV_per_atom": 37, "magnetic_order": "antiferromagnetic"}, "notes_on_the_results": {"notes": ["In the calculated order, spins are opposed in all of the Ni–Ni pairs at 5.43 Å and in all at 5.51 Å. The real crystal's pattern can be another.", "It isn't an altermagnet, since a translation takes one spin's atoms to the other's, which makes the two spins' bands the same at every k-point. Of the orders that were searched, the best altermagnet lies 4 meV per Ni higher. That compares the best order of each sort on the structure and k-points of the search's rougher runs, and so leaves out what each gains by relaxing.", "The remaining notes are on the crystal's structure and ground state.", "The ground state's band edges weren't searched for again with spin–orbit coupling, so its gap with that may be too wide."]}}